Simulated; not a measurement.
{"formula": "As2Te3", "space_group": "C2/m", "property": "a dopant's or impurity's charge states, levels and formation energy", "of": {"defect": "interstitial H"}, "series": ["Guests between the atoms in As2Te3 (C2/m)", "H between the atoms in different crystals"], "results": {"r²SCAN+rVV10": {"method": {"name": "r²SCAN+rVV10 supercell at one k-point, searched from several starting structures in PBEsol, corrected for its size, and set against HSE06's band edges, with the energies of the states that are stable or nearly so from a larger supercell of 100 atoms at four k-points", "program": "VASP 6.6.1 for the supercells and the alignment of the band edges, and our DFT code for the host's permittivities, gap in HSE06 and competing phases, with our own scripts for the search, the relaxations and the size correction", "known_error": "As it's run here, 10 levels of interstitial hydrogen were 0.07 eV from measured ones on average, or 25% of their mean depth, and mostly too deep. For impurities of all sorts it missed our pass mark in Ge, since it lacked over a fifth of the levels and it often mistook the change from one guest to another: 29 levels were 24% of the gap off on average, and mostly too high. The tests of the method as it's run here weren't blind: the calculation, and our rules for which values count, were refined after results on those cases had been seen, though nothing was fitted to them. With earlier builds and no larger supercell, a blind test passed our mark on hydrogen in eight semiconductors, whose depths were 0.07 eV from measured ones on average (17% of the mean depth). Formation energies were checked only for 8 interstitial 3d metals in Si, and were 0.43 eV (16%) from measured ones on average, and mostly too low.", "formation_energies": "They are VASP's, all shifted by under 0.01 eV, which is our DFT code's difference from it on single points at a charge of +1, each with its own elements. That is because VASP's PAW files here are lighter."}, "values": {"host_band_gap_in_HSE06_eV": 0.76, "stable_charges": [1, -1], "transition_levels": [{"charges": "+1/-1", "above_valence_band_eV": 0.46, "below_conduction_band_eV": 0.3}], "formation_energy_with_fermi_level_at_valence_band_top_eV": {"+1": 1.06, "0": 1.72, "-1": 1.97}, "formation_energy_with_fermi_level_in_mid_gap_eV": 1.44, "growth_for_these_energies": {"favours_the_defect": "most", "chemical_potentials_from_elements_at_0_K_eV": {"H": -0.71}, "in_equilibrium_with": ["H₂ gas at 1000 K and 1 bar"]}, "capture_of_a_carrier": {"check_of_the_relaxation_energy": {"method": "r²SCAN+rVV10 in VASP, on its own structures, corrected for each cell's size", "in_the_first_supercell_at_one_k_point_eV": 0.13, "in_100_atoms_with_four_k_points_eV": 0.38}, "doubt": "In r²SCAN+rVV10 a larger supercell with four k-points makes the relaxation energy 192% higher. Neither cell's value is known to be right. This capture's own is the first cell's, so it and the distance, Huang–Rhys factor, barrier and emission that go with it can't be trusted. The zero-phonon line doesn't depend on it.", "charge_before": 0, "captures": "electron", "zero_phonon_line_eV": 0.51, "relaxation_energy_eV": 0.13, "mean_phonon_energy_meV": null, "huang_rhys_factor": null, "classical_barrier_to_nonradiative_capture_eV": null, "emission_peak_if_radiative_eV": null, "emission_width_at_300_K_eV": null}}, "bader_charges": {"method": "Bader's partition of r²SCAN+rVV10's density in our DFT code, on VASP's structures and spins, in units of e. They are usually much smaller than formal charges.", "by_the_cell's_charge": {"+1": {"guest": -0.17, "nearest_neighbours": [{"element": "Te", "count": 1, "mean_charge": 0.21, "in_the_perfect_crystal": -0.05}]}, "−1": {"guest": -0.27, "nearest_neighbours": [{"element": "As", "count": 1, "mean_charge": 0.39, "in_the_perfect_crystal": 0.08}]}}}, "second_code": {"method": "Our DFT code repeated the stable states in r²SCAN+rVV10 as single points on VASP's structures and spins, with its own PAW files and its own energies of the elements. It then searched each for a lower electronic state, with the spin free and the atoms held. The structures, the band edges, any change in a larger supercell and any hydrogen-like estimate are taken from the first calculation, so those aren't checked.", "levels_above_valence_band": {"(+1/−1)": {"VASP_eV": 0.46, "dft_eV": 0.47, "difference_as_percent_of_the_gap": 2.1}}, "formation_energy_from_the_elements_in_mid_gap": {"VASP_eV": 0.73, "dft_eV": 0.73, "difference_as_percent": -0.4}, "search_by_charge": {"+1": "It found no state more than 0.05 eV lower.", "−1": "It found no state more than 0.05 eV lower."}}}, "HSE06": {"method": {"name": "HSE06 supercell at one k-point, with the atoms relaxed from where r²SCAN+rVV10 left them after a search in PBEsol, and also from where the other hybrid did, and corrected for its size, with r²SCAN+rVV10's changes of energy in a larger supercell of 100 atoms at four k-points", "program": "Our DFT code, after the semilocal runs in VASP 6.6.1, with our own scripts for the search, the relaxations and the size correction", "known_error": "As it's run here, 10 levels of interstitial hydrogen were 0.06 eV from measured ones on average, or 23% of their mean depth. For impurities of all sorts it missed our pass mark in Ge, since it lacked over a fifth of the levels and it often mistook the change from one guest to another: 30 levels were 24% of the gap off on average, and mostly too high. The tests of the method as it's run here weren't blind: the calculation, and our rules for which values count, were refined after results on those cases had been seen, though nothing was fitted to them. With an earlier build of VASP, no larger supercell and the atoms held, a blind test passed our mark on hydrogen in eight semiconductors, whose depths were 0.09 eV from measured ones on average (20% of the mean depth)."}, "values": {"host_band_gap_eV": 0.73, "stable_charges": [1, -1], "transition_levels": [{"charges": "+1/-1", "above_valence_band_eV": 0.49, "below_conduction_band_eV": 0.24}]}}, "DD-RSH-CAM": {"method": {"name": "DD-RSH-CAM supercell at one k-point, with the atoms relaxed from where r²SCAN+rVV10 left them after a search in PBEsol, and also from where the other hybrid did, and corrected for its size, with r²SCAN+rVV10's changes of energy in a larger supercell of 100 atoms at four k-points", "program": "Our DFT code, after the semilocal runs in VASP 6.6.1, with our own scripts for the search, the relaxations and the size correction", "known_error": "As it's run here, 10 levels of interstitial hydrogen were 0.18 eV from measured ones on average, or 67% of their mean depth, and mostly too deep. We count that as a miss. For impurities of all sorts it missed our pass mark in Ge, since it lacked over a fifth of the levels and it often mistook the change from one guest to another: 30 levels were 23% of the gap off on average, and mostly too high. The tests of the method as it's run here weren't blind: the calculation, and our rules for which values count, were refined after results on those cases had been seen, though nothing was fitted to them. With an earlier build of VASP, no larger supercell and the atoms held, a blind test passed our mark on hydrogen in eight semiconductors, whose depths were 0.13 eV from measured ones on average (29% of the mean depth)."}, "values": {"host_band_gap_eV": 0.61, "stable_charges": [1, -1], "transition_levels": [{"charges": "+1/-1", "above_valence_band_eV": 0.33, "below_conduction_band_eV": 0.27}]}}}, "formation_energy_from_the_elements_in_mid_gap": {"about": "The guest comes from its element at 0 K, and any atom that it replaces returns to its own, so no compound limits their chemical potentials. The Fermi level is in the middle of HSE06's gap, and each method has its own lowest charge there. The elements have r²SCAN's structures and magnetic orders in each method, but for weak moments and moves worth under 0.05 eV, and any change that r²SCAN found in a larger supercell is added in each. Unless it's noted otherwise, the r²SCAN and rev-vdW-DF2 values are VASP's, shifted by our DFT code's difference from it on single points in r²SCAN. The HSE06 value comes from the same code and supercells as its levels, with no dispersion forces. The rev-vdW-DF2 value comes from single points in VASP on r²SCAN's structures and spins, at each charge within 0.5 eV of the lowest in r²SCAN. HSE06's and rev-vdW-DF2's formation energies haven't been checked against measurements.", "r²SCAN+rVV10": {"program": "VASP, shifted towards our DFT code", "charge": 1, "energy_eV": 0.73}, "HSE06": {"program": "our DFT code", "charge": 1, "energy_eV": 0.67, "by_charge_with_fermi_level_at_valence_band_top_eV": {"+1": 0.31, "−1": 1.28}}, "rev-vdW-DF2": {"program": "VASP, shifted towards our DFT code", "charge": 1, "energy_eV": 0.79}, "agreement": {"on_the_sign": "they agree", "spread_eV": 0.12, "spread_as_percent_of_the_mean_size": 16}}, "explaining_quantities": {"about": "These are for the first supercell, and the charges that came out stable, except those whose energy is only an estimate. Each functional relaxes from the last one's structure, and stops once it's predicted to gain under 8 meV more (16 in r²SCAN, after its first step), so distances may be a few hundredths of an Å off its own minimum, or still the last one's. One k-point can split bonds that should be equal, by as much as 6% for a soft centre in a narrow gap, and so a splitting of that size doesn't show a real distortion. A guest's move off its site may be false too. Orbitals are Kohn–Sham ones at the supercell's one k-point, which misses the band edges, and count from that functional's own valence-band top with no correction for the cell's charge, so they aren't transition levels. The nearest atoms needn't all be bonded.", "host_band_edges_on_r²SCAN+rVV10's_structure_with_the_mean_potentials_aligned": {"r²SCAN+rVV10": {"valence_band_top_eV": 0.0, "conduction_band_bottom_eV": 0.52}, "HSE06": {"valence_band_top_eV": -0.15, "conduction_band_bottom_eV": 0.61}}, "host_static_permittivity_in_r²SCAN_principal_values": [21.2, 119.8, 139.8], "r²SCAN+rVV10": {"moments_and_shares": "within VASP's atomic spheres", "by_charge": {"+1": {"nearest_atoms_Å": {"Te": [3.36], "As": [2.11, 3.14]}, "largest_move_of_a_host_atom_Å": 0.79, "the_cell's_moment_μB": 0, "highest_filled_orbital": {"eV": -0.14, "percent_on_the_guest": 0}, "lowest_empty_orbital": {"eV": 0.69, "percent_on_the_guest": 0}}, "-1": {"nearest_atoms_Å": {"As": [2.36], "Te": [3.0, 3.01]}, "largest_move_of_a_host_atom_Å": 0.74, "the_cell's_moment_μB": 0, "highest_filled_orbital": {"eV": -0.01, "percent_on_the_guest": 2}, "lowest_empty_orbital": {"eV": 0.81, "percent_on_the_guest": 0}}}}, "HSE06": {"moments_and_shares": "Hirshfeld's and Voronoi's, in our DFT code", "by_charge": {"+1": {"nearest_atoms_Å": {"As": [2.23, 3.07, 3.35]}, "largest_move_of_a_host_atom_Å": 0.82, "the_cell's_moment_μB": 0, "highest_filled_orbital": {"eV": -0.17, "percent_on_the_guest": 0}, "lowest_empty_orbital": {"eV": 1.01, "percent_on_the_guest": 2}}, "-1": {"nearest_atoms_Å": {"As": [2.35], "Te": [2.98, 2.99]}, "largest_move_of_a_host_atom_Å": 0.7, "the_cell's_moment_μB": 0, "highest_filled_orbital": {"eV": -0.07, "percent_on_the_guest": 3}, "lowest_empty_orbital": {"eV": 1.07, "percent_on_the_guest": 1}}}}, "DD-RSH-CAM": {"moments_and_shares": "Hirshfeld's and Voronoi's, in our DFT code", "by_charge": {"+1": {"nearest_atoms_Å": {"As": [2.15, 3.1, 3.37]}, "largest_move_of_a_host_atom_Å": 0.79, "the_cell's_moment_μB": 0, "highest_filled_orbital": {"eV": -0.17, "percent_on_the_guest": 0}, "lowest_empty_orbital": {"eV": 0.83, "percent_on_the_guest": 3}}, "-1": {"nearest_atoms_Å": {"As": [2.37], "Te": [2.99, 3.0]}, "largest_move_of_a_host_atom_Å": 0.72, "the_cell's_moment_μB": 0, "highest_filled_orbital": {"eV": -0.05, "percent_on_the_guest": 3}, "lowest_empty_orbital": {"eV": 0.95, "percent_on_the_guest": 1}}}}}, "structure": {"host": {"relaxed_in": "r²SCAN+rVV10", "relaxed_by": "our DFT code", "cell": {"a": 14.613, "b": 4.022, "c": 9.989, "beta": 94.73}, "sites": [["As", "4i", 0.1175, 0, 0.4386], ["As", "4i", 0.2951, 0, 0.8586], ["Te", "4i", 0.1283, 0, 0.9679], ["Te", "4i", 0.2785, 0, 0.3361], ["Te", "4i", 0.4653, 0, 0.7121]], "starting_structure": "a measured one from the Crystallography Open Database"}, "defect_in_r²SCAN+rVV10": {"supercell_vectors_Å": [[-0.856, 0.0, 9.952], [7.307, -10.054, 0.024], [7.307, 10.054, 0.024]], "the_16_nearest_atoms_from_the_guest_by_charge_Å": {"+1": [["Te", -0.51, -1.15, -1.14], ["As", 1.03, 1.63, 0.85], ["As", 0.55, -3.07, 0.36], ["Te", -0.31, 3.23, -0.85], ["As", -2.55, 1.13, 1.9], ["As", 2.19, -0.93, -2.39], ["Te", 3.2, 1.12, -0.48], ["Te", 2.19, -0.93, 2.78], ["Te", -1.59, -0.91, 3.37], ["Te", 3.04, -2.93, -0.43], ["Te", -4.21, -0.88, -0.46], ["As", -2.66, -2.9, 1.89], ["Te", -2.43, 1.14, -3.46], ["Te", 1.27, 1.1, -4.11], ["As", 2.29, 3.2, -2.39], ["Te", 2.03, 3.23, 2.75]], "-1": [["As", -1.34, 0.0, 0.79], ["As", 2.34, 0.0, -0.32], ["Te", 1.29, 2.03, -1.79], ["Te", 1.3, -2.04, -1.79], ["Te", -0.25, 1.96, 2.44], ["Te", -0.24, -1.98, 2.44], ["Te", -2.35, 1.99, -1.17], ["Te", -2.36, -2.0, -1.17], ["As", -1.28, 4.02, 1.07], ["As", -1.27, -4.03, 1.08], ["Te", -0.9, 0.0, -4.32], ["Te", 3.49, 2.02, 2.14], ["Te", 3.49, -2.02, 2.14], ["As", -3.35, -0.01, -3.18], ["As", 2.31, 4.03, -0.27], ["As", 2.32, -4.03, -0.27]]}}}, "notes": {"on all the methods": ["Charges from +1 to −1 were calculated, in a supercell of 50 atoms whose images lie 10.0 Å apart. There, at one mean-value k-point, away from Γ, VASP relaxed 75 defect structures with PBEsol, and then, with r²SCAN+rVV10, the best at each charge that the defect held. A relaxation stops, often at its first step in the second functional, once it is predicted to gain under 4 meV more in the first or 8 meV in the second (16 after its first step), and that gain is counted. One that runs out of steps may have up to 50 meV left. The size correction (after Kumagai and Oba) uses a static permittivity of 21 to 140 by axis. Of the structures in PBEsol, 36 began from random places, at charges of +1, 0 and −1, and two of these came to no usable end. Where PBEsol left other forms near the best there, the lowest few were relaxed in r²SCAN+rVV10 too. Last, three in PBEsol began from the best structure of a nearby charge. That stage, with its finds carried to nearby charges, lowered the first supercell's own state by 0.11 eV at 0. Since the first supercell's size can decide between close structures, seven more of them, at charges of +1, 0 and −1, were relaxed in r²SCAN+rVV10 in a larger one too. So were three that came of relaxing a winner's structure at a nearby charge in the first supercell, at charges of +1, 0 and −1. For the charge +1 such a structure lies 0.30 eV (40% of HSE06's gap) below the earlier choice there, and 0.16 eV above it in the first supercell. It takes that one's place in both cells. For the charge −1 such a structure lies 0.20 eV (26% of HSE06's gap) below the earlier choice there, and 0.22 eV above it in the first supercell. It takes that one's place in both cells. A structure that was replaced didn't go on to the hybrids, in which it could be the lower.", "At a charge of 0 and −1 at least one starting structure didn't settle, or moved atoms too far out for this cell, and is left out.", "Only its likeliest places and some random ones were calculated, so a lower one may have been missed.", "Only the nearest neighbours are listed, so longer bonds may be left out.", "Every value leaves out spin–orbit coupling, which in r²SCAN+rVV10 narrows the host's gap by 0.14 eV (26%).", "The host was relaxed with its symmetry kept. On a coarser k-mesh that both codes took, VASP's gap with the supercell's PAW files differs from our DFT code's in HSE06 by −0.042 eV (−5.5%), and in DD-RSH-CAM by −0.019 eV (−3.1%). The conduction-band bottom is set by our DFT code's gap, so depths below it from VASP's cells would change by as much against VASP's own.", "DD-RSH-CAM's share of exact exchange comes from the electronic permittivity in r²SCAN, and wasn't made self-consistent. Fitted to the screening in the random-phase approximation on r²SCAN's bands, its inverse range is 1.20 Å⁻¹.", "The search can still miss a lower structure. In 91 settled defects of a random sample, twelve further random starting structures at each charge that they held lowered the least energy at some Fermi level by over 0.1 eV in 11, in r²SCAN's first supercell. The median of those falls was 0.4 eV (17% of the gap), and the largest 1.9 eV. Counting unstable charges too, 27 of 424 states fell by over 0.1 eV. This record's values include no such further random structures.", "At a charge of 0, the stage with random starts replaced the search's earlier state, for a gain of under 0.5 eV. That earlier state may not have gone on to any larger supercell or hybrid, where it could be the lower. ", "To scale any error here, 0.1 eV is 13% of this crystal's gap in HSE06. The tests and other runs of ours that the methods' notes cite mostly used earlier builds of the programs."], "on r²SCAN+rVV10": ["Aligned by the mean electrostatic potential, HSE06's valence-band top lies 0.15 eV below r²SCAN+rVV10's, and its conduction-band bottom 0.09 eV above r²SCAN+rVV10's, whose gap is 0.52 eV with the supercell's settings. Unless it is said below, a deep level stays put while those edges move, so its depth changes by that edge's shift.", "With r²SCAN+rVV10, VASP also relaxed the states that are stable or nearly so in a larger supercell, of 100 atoms whose images lie 14.6 Å apart, and corrected them likewise. That changed their energies by 0.00 eV at +1, +0.07 eV at 0 and −0.04 eV at −1. In that cell they and the perfect crystal were last relaxed with four k-points in place of one, which by itself changed their energies by up to 0.05 eV. The results include those changes, while the structures and the relaxation that follows a capture are the first cell's. Any other charge takes the change of the nearest one that was repeated, or of that one's earlier structure where the larger cell chose another. Counting from the valence-band top, and with the structures that the larger cell chose, the first cell alone gave (+1/−1) at 0.48 eV.", "The level (+1/−1) takes more than one electron at once (negative U), and there the charge 0 lies 0.21 eV higher.", "At a charge of +1, it has 1 Te at 1.70 Å, and one As atom has moved 0.8 Å away from it.", "At a charge of 0 the defect can capture an electron from the conduction-band bottom, which frees 0.51 eV. The atoms then rearrange, by 20.7 amu^½ Å in mass-weighted distance, and give 0.13 eV to phonons. Of that relaxation, 0.04 eV is the correction for the cell's size, mostly for the ions' polarisation beyond it. The motion and its forces are only those within the cell. An atom moves by 1.5 Å or more, even to the nearest copy of the final structure. Any error in HSE06's gap passes into these energies. So this capture's relaxation may include a step from one well to another, which one pair of parabolas doesn't describe, and no phonon energy, Huang–Rhys factor, barrier or width is given. This capture is at the level (0/−1), 0.25 eV above the valence-band top and 0.51 eV below the conduction-band bottom. That isn't among the levels above, since the state at a charge of 0 misses being stable by 0.21 eV where it comes nearest. In that state, with one unpaired electron and 32% of the atoms' spin on one Te, it has 1 As at 1.59 Å, and two Te have formed a bond of 3.25 Å. With the atoms held, the captured electron's level lies near its band as the supercell's own run has that, which needn't be at the edge from which these energies count. So it may be mixed with that band's states, which would weaken the forces, and the phonons' energy, the Huang–Rhys factor and any emission's width aren't settled. In our tests of an earlier version of this method in GaN, emission peaks were 0.15 to 0.9 eV too low, or 4 to 26% of its gap. In r²SCAN+rVV10 a larger supercell with four k-points makes the relaxation energy 192% higher. Neither cell's value is known to be right. This capture's own is the first cell's, so it and the distance, Huang–Rhys factor, barrier and emission that go with it can't be trusted. The zero-phonon line doesn't depend on it.", "H₂ is taken as no richer than at 1000 K and 1 bar, and all else is at 0 K.", "The chemical potentials rest on energies at 0 K in r²SCAN+rVV10, by our DFT code, of the elements, the host and any competing phases, each relaxed within its symmetry and searched for lower magnetic states in small cells. Those phases were picked from lists of known and predicted crystals by earlier calculations and learned potentials' estimates, so one may have been missed. Unmeasured cells that seem to be only the host with a little of the guest weren't counted."], "on HSE06": ["Our DFT code then relaxed the perfect cell and four of the defect's structures in HSE06, on the same lattice but without dispersion forces. The perfect cell's atoms moved by up to 0.03 Å, which gained 0.08 eV, and the defect's structures were given the same moves beforehand. The valence-band top and the gap of 0.73 eV are HSE06's by our DFT code for the crystal's own cell, whose atoms were relaxed likewise, but on a k-mesh and with its symmetry kept. That narrowed the gap by 0.03 eV.", "At each structure's end our DFT code searched for a lower electronic state, with the net spin free. The atoms were held in that search, so it can miss a state that is lower only once they have moved. For the states that count it found none more than 0.03 eV lower.", "At a charge of 0 the defect was also relaxed from the structure and spin that it has in DD-RSH-CAM, which gave no clearly lower state that it holds tightly.", "With r²SCAN+rVV10, VASP also relaxed the states that are stable or nearly so in a larger supercell, of 100 atoms whose images lie 14.6 Å apart, and corrected them likewise. That changed their energies by 0.00 eV at +1, +0.07 eV at 0 and −0.04 eV at −1. In that cell they and the perfect crystal were last relaxed with four k-points in place of one, which by itself changed their energies by up to 0.05 eV. HSE06 wasn't run in that cell, and its energies at those charges are given the same changes. Any other charge takes the change of the nearest one that was repeated, or of that one's earlier structure where the larger cell chose another.", "As the Fermi level rises through the gap, the defect's charge goes from +1 to −1. (+1/−1) lies 0.49 eV above the valence-band top and 0.24 eV below the conduction-band bottom. It takes more than one electron at once (negative U), and there the charge 0 lies 0.19 eV higher.", "Counting from the valence-band top, the study from r²SCAN+rVV10's energies, in HSE06's gap of 0.76 eV on r²SCAN's structure, has (+1/−1) at 0.46 eV.", "The defect's own relaxation in HSE06 gained 0.05 eV at +1, 0.13 eV at 0 and 0.04 eV at −1.", "From H₂ gas at 1000 K and 1 bar, whatever else that would form, H⁺ costs 1.02 eV with the Fermi level at the valence-band top.", "The following capture's numbers are only for information, and aren't settled, since one of its two states isn't counted as stable. At a charge of 0 the defect can capture an electron from the conduction-band bottom, which frees 0.43 eV. The atoms then rearrange, by 23.2 amu^½ Å in mass-weighted distance, and give 0.23 eV to phonons, so the emission peaks at 0.20 eV. Of that relaxation, 0.04 eV is the correction for the cell's size, mostly for the ions' polarisation beyond it. The motion and its forces are only those within the cell. An atom moves by 1.5 Å or more, even to the nearest copy of the final structure. Any error in HSE06's gap passes into these energies. So this capture's relaxation may include a step from one well to another, which one pair of parabolas doesn't describe, and no phonon energy, Huang–Rhys factor, barrier or width is given. This capture is at the level (0/−1), 0.30 eV above the valence-band top and 0.43 eV below the conduction-band bottom. That isn't among the levels above, since the state at a charge of 0 misses being stable by 0.19 eV where it comes nearest. In that state, with one unpaired electron and 31% of the atoms' spin on one Te, it has 1 As at 1.53 Å, and two Te have formed a bond of 3.09 Å."], "on DD-RSH-CAM": ["Our DFT code then relaxed the perfect cell and four of the defect's structures in DD-RSH-CAM, on the same lattice but without dispersion forces. The perfect cell's atoms moved by up to 0.02 Å, which gained 0.01 eV, and the defect's structures were given the same moves beforehand. The valence-band top and the gap of 0.60 eV are DD-RSH-CAM's by our DFT code for the crystal's own cell, whose atoms were relaxed likewise, but on a k-mesh and with its symmetry kept. That hardly changed the gap. DD-RSH-CAM's share of exact exchange falls from 100% at short range to 3% at long range, which is the inverse of the crystal's electronic permittivity, and is half way between at 0.4 Å.", "At each structure's end our DFT code searched for a lower electronic state, with the net spin free. The atoms were held in that search, so it can miss a state that is lower only once they have moved. For the states that count it found none more than 0.03 eV lower.", "At a charge of 0 the defect was also relaxed from the structure and spin that it has in HSE06, which gave no clearly lower state that it holds tightly.", "With r²SCAN+rVV10, VASP also relaxed the states that are stable or nearly so in a larger supercell, of 100 atoms whose images lie 14.6 Å apart, and corrected them likewise. That changed their energies by 0.00 eV at +1, +0.07 eV at 0 and −0.04 eV at −1. In that cell they and the perfect crystal were last relaxed with four k-points in place of one, which by itself changed their energies by up to 0.05 eV. DD-RSH-CAM wasn't run in that cell, and its energies at those charges are given the same changes. Any other charge takes the change of the nearest one that was repeated, or of that one's earlier structure where the larger cell chose another.", "As the Fermi level rises through the gap, the defect's charge goes from +1 to −1. (+1/−1) lies 0.33 eV above the valence-band top and 0.27 eV below the conduction-band bottom. It takes more than one electron at once (negative U), and there the charge 0 lies 0.24 eV higher.", "Counting from the valence-band top, the study from r²SCAN+rVV10's energies, in HSE06's gap of 0.8 eV, has (+1/−1) at 0.46 eV. That puts (+1/−1) 0.30 eV below HSE06's conduction-band bottom.", "The defect's own relaxation in DD-RSH-CAM gained 0.03 eV at +1, 0.08 eV at 0 and 0.03 eV at −1.", "From H₂ gas at 1000 K and 1 bar, whatever else that would form, H⁺ costs 1.16 eV with the Fermi level at the valence-band top."]}, "run_times": ["HSE06 single point, with a search for lower states, in our DFT code (50 atoms): 14 s on one H200.", "HSE06 relaxation, with a search for lower states, in our DFT code, 2 runs (50 to 51 atoms): 17 to 34 s each on one H100.", "HSE06 band edges of the host in our DFT code, 2 runs (10 atoms): 39 to 139 s each on 16 vCPUs (AMD EPYC, Intel Xeon).", "HSE06 relaxation of the host's own cell in our DFT code (10 atoms): 131 s on 8 vCPUs (Intel Xeon).", "HSE06 relaxation, with a search for lower states, in our DFT code, 3 runs (51 atoms): 701 to 1,320 s each on 8 vCPUs (AMD EPYC).", "HSE06 relaxation, with a search for lower states, in our DFT code (51 atoms): 33 s on one H200.", "DD-RSH-CAM single point, with a search for lower states, in our DFT code (50 atoms): 25 s on one H200.", "DD-RSH-CAM relaxation, with a search for lower states, in our DFT code, 2 runs (50 to 51 atoms): 19 to 35 s each on one H200.", "DD-RSH-CAM band edges of the host in our DFT code, 2 runs (10 atoms): 56 to 156 s each on 16 vCPUs (AMD EPYC, Intel Xeon).", "DD-RSH-CAM relaxation of the host's own cell in our DFT code (10 atoms): 118 s on 8 vCPUs (Intel Xeon).", "DD-RSH-CAM relaxation, with a search for lower states, in our DFT code, 2 runs (51 atoms): 936 to 1,026 s each on 8 vCPUs (AMD EPYC).", "DD-RSH-CAM relaxation, with a search for lower states, in our DFT code (51 atoms): 46 s on one H100.", "HSE06 single point of a reference in our DFT code (2 atoms): 5 s on 8 vCPUs (AMD EPYC).", "HSE06 single point, with a search for lower states, in our DFT code (51 atoms): 703 s on 8 vCPUs (Intel Xeon).", "DD-RSH-CAM single point of a reference in our DFT code (2 atoms): 6 s on 8 vCPUs (AMD EPYC).", "r²SCAN+rVV10 single point, with a search for lower states, in our DFT code, 3 runs (50 to 51 atoms): 44 to 163 s each on 8 vCPUs (AMD EPYC, Intel Xeon).", "r²SCAN+rVV10 single point of a reference in our DFT code (2 atoms): 4 s on 8 vCPUs (AMD EPYC)."]}